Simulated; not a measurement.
{"formula": "RbRh(SO4)2", "space_group": "C2/m", "property": "orbital make-up of the electronic states", "method": {"name": "r²SCAN, with Löwdin's projections of the states", "program": "our DFT code", "known_error": "In our tests on 61 crystals, our DFT code and VASP agreed within 0.05 eV on a centre and 1 point on a share nine times in ten, but another choice of orbitals often changes a share by 10 to 60% of itself, and typically moves a centre by 0.1 eV, or by 0.3 for an early metal's d and 0.7 for a metal's p."}, "notes": ["Our DFT code projects the states on free atoms' orbitals, made orthogonal by Löwdin's method, and our own script averages over energy, so counts and shares are approximate.", "A shell's centre is the mean energy of the middle 80% of its filled states, over all its element's atoms, and its marks are the means around their 10% and 90% points. Its count includes its share of the bonds, so a formally empty shell has one too.", "What a shell has below the lowest energy that is counted, as in the 2s bands of N, O and F, is left out, so its count can be short.", "Energies are from the valence-band top, and states are counted down to −12 eV, or −17 for Rb 4p. A shell may have gaps between its marks, so its centre is a mean and needn't be a level. Weight in a distant band can pull a mark far out, and the centre too.", "The shares of the highest filled and the lowest empty state are means over any states that are degenerate with them. Those within 0.3 eV can differ, since a flatter band nearby can outweigh that state.", "The rest of the states lies in shells that aren't named, such as most elements' outer s, or in no orbital, as between the atoms. Most metals' empty p shells aren't projected on, so their neighbours' counts and shares take in part of that weight.", "These states are calculated without spin–orbit coupling, which would split Rb 4p.", "The remaining notes are on the crystal's structure and ground state.", "In our tests on compounds of Rh, Ir, Pd, Pt or Au with oxygen or a halogen, the gap in r²SCAN was typically 30 to 50% narrower than HSE06's, which may itself be too wide."], "structure": {"cell": {"a": 8.006, "b": 5.197, "c": 8.217, "beta": 97.34}, "sites": [["Rb", "2a", 0, 0, 0], ["Rh", "2c", 0, 0, 0.5], ["S", "4i", 0.3811, 0, 0.6872], ["O", "4i", 0.2544, 0, 0.5396], ["O", "4i", 0.3166, 0, 0.8439], ["O", "8j", 0.0084, 0.2669, 0.3197]], "relaxed_in": "r²SCAN", "starting_structure": "a calculated one from the Open Quantum Materials Database"}, "values": {"filled_shells": {"Rb 4p": {"electrons_per_atom": 6.0, "centre_eV": -9.14, "lower_mark_eV": -9.2, "upper_mark_eV": -8.7}, "Rh 4d": {"electrons_per_atom": 7.3, "centre_eV": -2.15, "lower_mark_eV": -7.0, "upper_mark_eV": -0.2}, "S 3p": {"electrons_per_atom": 1.2, "centre_eV": -7.44, "lower_mark_eV": -8.7, "upper_mark_eV": -4.0}, "O 2p": {"electrons_per_atom": 4.9, "centre_eV": -4.29, "lower_mark_eV": -8.5, "upper_mark_eV": -1.6}}, "shares_within_0.3_eV_of_the_valence_band_top_percent": {"Rh 4d": 55, "O 2p": 44, "the rest": 2}, "shares_within_0.3_eV_of_the_conduction_band_bottom_percent": {"Rh 4d": 62, "O 2p": 22, "S 3p": 4, "the rest": 12}, "shares_of_the_highest_filled_state_percent": {"Rh 4d": 55, "O 2p": 44, "the rest": 1}, "shares_of_the_lowest_empty_state_percent": {"Rh 4d": 63, "O 2p": 21, "S 3p": 4, "the rest": 13}}, "ground_state": {"method": "r²SCAN", "program": "our DFT code", "energy_above_hull_meV_per_atom": 0, "magnetic_order": "none"}, "notes_on_the_results": {"notes": ["The highest energy at which Rb 4p holds most of the states is −8.91 eV, with no empty range between that and the next filled states.", "The remaining notes are on the crystal's structure and ground state.", "The crystal's relaxation began in space group P-1 with 12 atoms in the primitive cell, and ended within 0.03 Å of the higher symmetry of space group C2/m."]}, "run_times": {"this_property": ["Our DFT code, r²SCAN single point with density of states (12 atoms, 108 k-points, 1,183-point k-mesh for the density of states): 56 s on 16 vCPUs (Intel Xeon)."]}}